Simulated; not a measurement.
{"pair": "H–I", "atomic_numbers": [1, 53], "series": ["Short-range repulsion between H and another atom", "Short-range repulsion between I and another atom"], "about": "The energy of two neutral atoms as they're pushed together, over that of the separate atoms in the same method. It sets how an ion scatters and slows in plasma etching, sputtering and implantation. Each value is that of the lowest electronic state found with the nuclei at rest. A real collision can be too fast to stay in that state, and can eject electrons, and in a solid the neighbours change the last few eV.", "method": "All-electron calculations in PySCF, spin-unrestricted, with scalar relativity (spin-free X2C), Gaussian nuclei, density fitting and no spin–orbit coupling. The basis is Dyall's uncontracted all-electron triple-zeta one, to which we added even-tempered diffuse functions, and d and f functions in its gaps. It has no counterpoise correction. Of the functionals, r²SCAN is the main one, and only ωB97M-V has a term for dispersion.", "search": "At each distance r²SCAN searched the spins and the numbers of filled σ, π, δ and φ orbitals, in the like double-zeta basis, with real orbitals and the symmetry C2v. It moved one electron at a time, tried the neighbouring distances' configurations and orbitals, and tried opposite spins on the two atoms. The other methods ranked up to twelve of its configurations within 2 eV of its lowest, in that basis. Its own lowest few and each of theirs were then run in the triple-zeta basis, where each method gives its lowest. They all start from r²SCAN's orbitals, so they can miss a state that it puts higher or lacks, as where Hartree–Fock would part the two spins further, or slide into another of the same symmetry. No solution's stability was tested, so one may be a saddle point, and too high. For each free atom, up to eight within 2 eV were run in every method. A d-block atom was also run from every high-spin filling of its s and d orbitals, and of their hybrids. Under about 100 eV, Hartree–Fock then made a like search of its own for the pair, and gives the lower of its two results. MP2 and CCSD(T) weren't run on that search's states.", "correlated_methods": "CCSD(T) is unrestricted MP2 in the triple-zeta basis, plus the difference between CCSD(T) and MP2 in the double-zeta one, without its highest empty orbitals. For the pair it's the lowest over the configurations that are lowest in r²SCAN, ωB97M-V or MP2. A run with an amplitude over 0.6 has broken down, and isn't counted, for the pair or for an atom. CCSD(T) also needs the same Hartree–Fock determinant in both bases. So under 100 eV it isn't given where a jump in the difference between their MP2 correlation energies suggests otherwise, as at about 0.2% of points. MP2 and CCSD(T) correlate the outer 26 of the 54 electrons, and are given only at distances where a gap still lies between those and the rest. In MP2 tests of four heavy pairs that freeze shallow shells, that raised the repulsion by up to 4% at 20 to 110 eV, and by up to 16% at a few eV.", "formulas": "ZBL, Kr–C and Molière aren't calculations of this pair. They're the general screened Coulomb formulas that simulators of sputtering and implantation use, with the last two on Firsov's screening length, as in SDTrimSP's manual (Mutzke et al., report IPP 2019-02).", "numerical_checks": "A sample of 89 pairs was searched again, about twice as widely. Atoms with open d shells are the hardest to search, and there is one such atom in 39 of those pairs, and two in 14. Of the sample's 1845 distances, the second search was over 0.05 eV lower at 5 (at worst by 0.08 eV, for Mg–La at 2.2 Å, or 4% of its energy of 2.11 eV), and the first at 4 (at worst by 0.12 eV, for Br–Zr at 2 Å, or 7.1% of its energy of -1.67 eV). At 24 test geometries of 12 pairs, a much finer grid, exact integrals on the same density, and dropping fewer nearly dependent functions each moved r²SCAN's repulsion by at most 0.004 eV, and at most 0.7%.", "lab_check": "This sort of pair hasn't been checked against measurements, which we have only for pairs of noble gases. Pairs of noble gases missed our check against 26 curves of 14 pairs, which were fitted to the scattering of fast beams between 1954 and 1974, and mostly come from one review (Leonas, Sov. Phys. Usp. 15, 266 (1973)). At the middles of those curves, from 0.4 to 78 eV, r²SCAN's closest approach is off by a mean 5.4% (the mark was 5%, the signed mean is +3.7% and the worst 13%), CCSD(T)'s by 5.4% and the ZBL formula's by 9.7%. In its changes between pairs, of a mean 0.61 Å, r²SCAN is off by 21% (the mark was a third), with the right sign in 219 of the 222 over 0.1 Å.", "free_atoms_in_r²SCAN": {"H": {"spin": 1, "highest_filled_level_eV": -8.03}, "I": {"spin": 1, "highest_filled_level_eV": -7.0}}, "energies_eV": [{"distance_Å": 0.05, "r²SCAN": 9857.7, "LDA": 9857.3, "PBE0": 9857.4, "ωB97M-V": 9857.6, "Hartree–Fock": 9858.9, "MP2": 9857.5, "CCSD(T)": 9857.6, "ZBL": 10399.0, "Kr–C": 10271.1, "Molière": 9767.5}, {"distance_Å": 0.07, "r²SCAN": 6150.3, "LDA": 6149.4, "PBE0": 6149.8, "ωB97M-V": 6150.1, "Hartree–Fock": 6151.4, "MP2": 6149.9, "CCSD(T)": 6150.1, "ZBL": 6525.3, "Kr–C": 6387.0, "Molière": 6082.8}, {"distance_Å": 0.1, "r²SCAN": 3567.5, "LDA": 3566.7, "PBE0": 3567.1, "ωB97M-V": 3567.4, "Hartree–Fock": 3568.6, "MP2": 3567.0, "CCSD(T)": 3567.1, "ZBL": 3824.2, "Kr–C": 3695.2, "Molière": 3530.7}, {"distance_Å": 0.125, "r²SCAN": 2468.6, "LDA": 2468.0, "PBE0": 2468.3, "ωB97M-V": 2468.5, "Hartree–Fock": 2469.8, "MP2": 2468.0, "CCSD(T)": 2468.2, "ZBL": 2668.0, "Kr–C": 2555.8, "Molière": 2446.5}, {"distance_Å": 0.15, "r²SCAN": 1804.8, "LDA": 1804.1, "PBE0": 1804.6, "ωB97M-V": 1804.7, "Hartree–Fock": 1806.1, "MP2": 1804.2, "CCSD(T)": 1804.4, "ZBL": 1953.4, "Kr–C": 1859.6, "Molière": 1782.9}, {"distance_Å": 0.2, "r²SCAN": 1079.6, "LDA": 1078.5, "PBE0": 1079.4, "ωB97M-V": 1079.5, "Hartree–Fock": 1081.2, "MP2": 1079.2, "CCSD(T)": 1079.3, "ZBL": 1149.4, "Kr–C": 1087.5, "Molière": 1048.6}, {"distance_Å": 0.25, "r²SCAN": 699.7, "LDA": 698.5, "PBE0": 699.5, "ωB97M-V": 699.6, "Hartree–Fock": 701.4, "MP2": 699.3, "CCSD(T)": 699.5, "ZBL": 733.1, "Kr–C": 693.2, "Molière": 677.0}, {"distance_Å": 0.3, "r²SCAN": 470.4, "LDA": 469.4, "PBE0": 470.2, "ωB97M-V": 470.3, "Hartree–Fock": 472.0, "MP2": 470.0, "CCSD(T)": 470.1, "ZBL": 493.3, "Kr–C": 467.2, "Molière": 465.9}, {"distance_Å": 0.35, "r²SCAN": 325.2, "LDA": 324.4, "PBE0": 325.0, "ωB97M-V": 325.1, "Hartree–Fock": 326.6, "MP2": 324.7, "CCSD(T)": 324.8, "ZBL": 345.1, "Kr–C": 327.5, "Molière": 335.6}, {"distance_Å": 0.4, "r²SCAN": 231.3, "LDA": 230.6, "PBE0": 231.3, "ωB97M-V": 231.3, "Hartree–Fock": 232.7, "MP2": 230.8, "CCSD(T)": 231.0, "ZBL": 248.9, "Kr–C": 236.4, "Molière": 249.9}, {"distance_Å": 0.45, "r²SCAN": 169.3, "LDA": 168.6, "PBE0": 169.2, "ωB97M-V": 169.3, "Hartree–Fock": 170.7, "MP2": 168.8, "CCSD(T)": 168.9, "ZBL": 184.0, "Kr–C": 174.6, "Molière": 190.9}, {"distance_Å": 0.5, "r²SCAN": 127.0, "LDA": 126.2, "PBE0": 127.0, "ωB97M-V": 127.0, "Hartree–Fock": 128.4, "MP2": 126.5, "CCSD(T)": 126.7, "ZBL": 138.8, "Kr–C": 131.5, "Molière": 148.5}, {"distance_Å": 0.6, "r²SCAN": 75.18, "LDA": 74.31, "PBE0": 75.16, "ωB97M-V": 75.21, "Hartree–Fock": 76.71, "MP2": 74.69, "CCSD(T)": 74.91, "ZBL": 82.93, "Kr–C": 77.99, "Molière": 93.69}, {"distance_Å": 0.7, "r²SCAN": 45.54, "LDA": 44.68, "PBE0": 45.55, "ωB97M-V": 45.58, "Hartree–Fock": 47.11, "MP2": 45.11, "CCSD(T)": 45.32, "ZBL": 52.13, "Kr–C": 48.55, "Molière": 61.32}, {"distance_Å": 0.8, "r²SCAN": 27.08, "LDA": 26.31, "PBE0": 27.11, "ωB97M-V": 27.1, "Hartree–Fock": 28.56, "MP2": 26.69, "CCSD(T)": 26.88, "ZBL": 34.03, "Kr–C": 31.38, "Molière": 41.14}, {"distance_Å": 0.9, "r²SCAN": 15.27, "LDA": 14.58, "PBE0": 15.3, "ωB97M-V": 15.27, "Hartree–Fock": 16.61, "MP2": 14.92, "CCSD(T)": 15.06, "ZBL": 22.88, "Kr–C": 20.89, "Molière": 28.1}, {"distance_Å": 1.0, "r²SCAN": 7.706, "LDA": 7.089, "PBE0": 7.743, "ωB97M-V": 7.706, "Hartree–Fock": 8.946, "MP2": 7.405, "CCSD(T)": 7.511, "ZBL": 15.74, "Kr–C": 14.24, "Molière": 19.44}, {"distance_Å": 1.1, "r²SCAN": 2.923, "LDA": 2.353, "PBE0": 2.962, "ωB97M-V": 2.923, "Hartree–Fock": 4.088, "MP2": 2.672, "CCSD(T)": 2.747, "ZBL": 11.04, "Kr–C": 9.886, "Molière": 13.6}, {"distance_Å": 1.2, "r²SCAN": -0.04, "LDA": -0.585, "PBE0": 0.0, "ωB97M-V": -0.036, "Hartree–Fock": 1.08, "MP2": -0.238, "CCSD(T)": -0.19, "ZBL": 7.873, "Kr–C": 6.968, "Molière": 9.588}, {"distance_Å": 1.3, "r²SCAN": -1.809, "LDA": -2.347, "PBE0": -1.77, "ωB97M-V": -1.799, "Hartree–Fock": -0.711, "MP2": -1.956, "CCSD(T)": -1.932, "ZBL": 5.693, "Kr–C": 4.971, "Molière": 6.81}], "closest_approach": {"about": "The turning point of a head-on collision with that energy in the centre-of-mass frame, by interpolating each method's energies.", "values": [{"energy_eV": 1, "distance_Å": {"r²SCAN": 1.159, "LDA": 1.14, "PBE0": 1.16, "ωB97M-V": 1.159, "Hartree–Fock": 1.203, "MP2": 1.151, "CCSD(T)": 1.153, "ZBL": 1.91, "Kr–C": 1.81, "Molière": 1.889}, "formulas'_errors_in_%_of_r²SCAN's_distance": {"ZBL": 64.8, "Kr–C": 56.2, "Molière": 63.0}, "of_the_methods_but_Hartree–Fock": {"spread_in_%_of_r²SCAN's_distance": 1.8, "against_ZBL": "all stop the atoms closer together"}}, {"energy_eV": 3, "distance_Å": {"r²SCAN": 1.098, "LDA": 1.083, "PBE0": 1.099, "ωB97M-V": 1.098, "Hartree–Fock": 1.131, "MP2": 1.091, "CCSD(T)": 1.093, "ZBL": 1.51, "Kr–C": 1.455, "Molière": 1.547}, "formulas'_errors_in_%_of_r²SCAN's_distance": {"ZBL": 37.5, "Kr–C": 32.5, "Molière": 40.9}, "of_the_methods_but_Hartree–Fock": {"spread_in_%_of_r²SCAN's_distance": 1.4, "against_ZBL": "all stop the atoms closer together"}}, {"energy_eV": 10, "distance_Å": {"r²SCAN": 0.965, "LDA": 0.956, "PBE0": 0.965, "ωB97M-V": 0.965, "Hartree–Fock": 0.983, "MP2": 0.96, "CCSD(T)": 0.962, "ZBL": 1.129, "Kr–C": 1.097, "Molière": 1.188}, "formulas'_errors_in_%_of_r²SCAN's_distance": {"ZBL": 17.0, "Kr–C": 13.7, "Molière": 23.1}, "of_the_methods_but_Hartree–Fock": {"spread_in_%_of_r²SCAN's_distance": 1.0, "against_ZBL": "all stop the atoms closer together"}}, {"energy_eV": 30, "distance_Å": {"r²SCAN": 0.781, "LDA": 0.776, "PBE0": 0.781, "ωB97M-V": 0.781, "Hartree–Fock": 0.79, "MP2": 0.778, "CCSD(T)": 0.78, "ZBL": 0.831, "Kr–C": 0.811, "Molière": 0.883}, "formulas'_errors_in_%_of_r²SCAN's_distance": {"ZBL": 6.4, "Kr–C": 3.8, "Molière": 13.0}, "of_the_methods_but_Hartree–Fock": {"spread_in_%_of_r²SCAN's_distance": 0.7, "against_ZBL": "all stop the atoms closer together"}}, {"energy_eV": 100, "distance_Å": {"r²SCAN": 0.544, "LDA": 0.543, "PBE0": 0.544, "ωB97M-V": 0.544, "Hartree–Fock": 0.547, "MP2": 0.543, "CCSD(T)": 0.544, "ZBL": 0.562, "Kr–C": 0.551, "Molière": 0.585}, "formulas'_errors_in_%_of_r²SCAN's_distance": {"ZBL": 3.3, "Kr–C": 1.2, "Molière": 7.5}, "of_the_methods_but_Hartree–Fock": {"spread_in_%_of_r²SCAN's_distance": 0.3, "against_ZBL": "all stop the atoms closer together"}}, {"energy_eV": 300, "distance_Å": {"r²SCAN": 0.3615, "LDA": 0.3611, "PBE0": 0.3614, "ωB97M-V": 0.3615, "Hartree–Fock": 0.3622, "MP2": 0.3613, "CCSD(T)": 0.3613, "ZBL": 0.3709, "Kr–C": 0.363, "Molière": 0.3684}, "formulas'_errors_in_%_of_r²SCAN's_distance": {"ZBL": 2.6, "Kr–C": 0.4, "Molière": 1.9}, "of_the_methods_but_Hartree–Fock": {"spread_in_%_of_r²SCAN's_distance": 0.1, "against_ZBL": "all stop the atoms closer together"}}, {"energy_eV": 1000, "distance_Å": {"r²SCAN": 0.2083, "LDA": 0.2082, "PBE0": 0.2083, "ωB97M-V": 0.2083, "Hartree–Fock": 0.2085, "MP2": 0.2083, "CCSD(T)": 0.2083, "ZBL": 0.2147, "Kr–C": 0.2087, "Molière": 0.205}, "formulas'_errors_in_%_of_r²SCAN's_distance": {"ZBL": 3.1, "Kr–C": 0.2, "Molière": -1.6}, "of_the_methods_but_Hartree–Fock": {"spread_in_%_of_r²SCAN's_distance": 0.1, "against_ZBL": "all stop the atoms closer together"}}, {"energy_eV": 3000, "distance_Å": {"r²SCAN": 0.1112, "LDA": 0.1112, "PBE0": 0.1112, "ωB97M-V": 0.1112, "Hartree–Fock": 0.1113, "MP2": 0.1112, "CCSD(T)": 0.1112, "ZBL": 0.1164, "Kr–C": 0.1136, "Molière": 0.1106}, "formulas'_errors_in_%_of_r²SCAN's_distance": {"ZBL": 4.6, "Kr–C": 2.1, "Molière": -0.6}, "of_the_methods_but_Hartree–Fock": {"spread_in_%_of_r²SCAN's_distance": 0.0, "against_ZBL": "all stop the atoms closer together"}}]}, "momentum_transfer_cross_section": {"about": "The classical scattering integral of 1 − cos θ over the impact area, at that energy in the centre-of-mass frame, by our own quadrature. A calculated curve counts only where it's positive, so the pair's attraction is left out. The nuclear stopping is the energy that the moving atom loses to one at rest, integrated over the impact area, and so is that area times half its loss in a head-on collision. It's for the elements' mean masses, and leaves out electronic stopping.", "values": [{"energy_eV": 100, "area_Å²": {"r²SCAN": 1.23, "LDA": 1.22, "PBE0": 1.23, "ωB97M-V": 1.23, "Hartree–Fock": 1.24, "MP2": 1.22, "CCSD(T)": 1.22, "ZBL": 1.3, "Kr–C": 1.24, "Molière": 1.44}, "formulas'_errors_in_%_of_r²SCAN's_area": {"ZBL": 5.7, "Kr–C": 1.3, "Molière": 17.7}, "nuclear_stopping": {"H on I": {"energy_in_the_laboratory_eV": 101, "eV_Å²": {"r²SCAN": 1.93, "ZBL": 2.04}}, "I on H": {"energy_in_the_laboratory_eV": 12690, "eV_Å²": {"r²SCAN": 243.0, "ZBL": 257.0}}}}, {"energy_eV": 300, "area_Å²": {"r²SCAN": 0.569, "LDA": 0.567, "PBE0": 0.569, "ωB97M-V": 0.569, "Hartree–Fock": 0.572, "MP2": 0.568, "CCSD(T)": 0.568, "ZBL": 0.597, "Kr–C": 0.573, "Molière": 0.62}, "formulas'_errors_in_%_of_r²SCAN's_area": {"ZBL": 4.9, "Kr–C": 0.8, "Molière": 9.0}, "nuclear_stopping": {"H on I": {"energy_in_the_laboratory_eV": 302, "eV_Å²": {"r²SCAN": 2.69, "ZBL": 2.82}}, "I on H": {"energy_in_the_laboratory_eV": 38069, "eV_Å²": {"r²SCAN": 339.0, "ZBL": 355.0}}}}, {"energy_eV": 1000, "area_Å²": {"r²SCAN": 0.211, "LDA": 0.21, "PBE0": 0.21, "ωB97M-V": 0.21, "Hartree–Fock": 0.211, "MP2": 0.21, "CCSD(T)": 0.21, "ZBL": 0.22, "Kr–C": 0.209, "Molière": 0.208}, "formulas'_errors_in_%_of_r²SCAN's_area": {"ZBL": 4.4, "Kr–C": -0.7, "Molière": -1.2}, "nuclear_stopping": {"H on I": {"energy_in_the_laboratory_eV": 1008, "eV_Å²": {"r²SCAN": 3.32, "ZBL": 3.46}}, "I on H": {"energy_in_the_laboratory_eV": 126897, "eV_Å²": {"r²SCAN": 418.0, "ZBL": 436.0}}}}, {"energy_eV": 3000, "area_Å²": {"r²SCAN": 0.0681, "LDA": 0.0681, "PBE0": 0.0681, "ωB97M-V": 0.0681, "Hartree–Fock": 0.0682, "MP2": 0.0681, "CCSD(T)": 0.0681, "ZBL": 0.0735, "Kr–C": 0.0696, "Molière": 0.0668}, "formulas'_errors_in_%_of_r²SCAN's_area": {"ZBL": 7.8, "Kr–C": 2.2, "Molière": -1.9}, "nuclear_stopping": {"H on I": {"energy_in_the_laboratory_eV": 3024, "eV_Å²": {"r²SCAN": 3.22, "ZBL": 3.47}}, "I on H": {"energy_in_the_laboratory_eV": 380692, "eV_Å²": {"r²SCAN": 405.0, "ZBL": 437.0}}}}]}, "electronic_states": {"about": "In r²SCAN. The screening is the energy as a share of the bare nuclei's repulsion. The spin is the excess of electrons with one spin over those with the other, or 2S. Where S² is well over S(S + 1), the determinant mixes several spin states, and its spin needn't be the true ground state's. Other methods' spins are given where their lowest configuration's differs. A dipole is positive if the second atom's end is. The next configuration's energy is over the lowest's, and is given only where one that was run lies within 1 eV. It has to differ in its numbers of σ, π, δ or φ electrons, or of doubly filled orbitals.", "values": [{"distance_Å": 0.05, "screening": 0.646, "electrons": "22 σ, 24 π, 8 δ", "spin": 0, "S²": 0.0, "highest_filled_level_eV": -8.49, "dipole_D": -0.12, "starts_tried": 4}, {"distance_Å": 0.07, "screening": 0.564, "electrons": "22 σ, 24 π, 8 δ", "spin": 0, "S²": 0.0, "highest_filled_level_eV": -8.46, "dipole_D": -0.06, "starts_tried": 5}, {"distance_Å": 0.1, "screening": 0.467, "electrons": "22 σ, 24 π, 8 δ", "spin": 0, "S²": 0.0, "highest_filled_level_eV": -8.41, "dipole_D": -0.04, "starts_tried": 5}, {"distance_Å": 0.125, "screening": 0.404, "electrons": "22 σ, 24 π, 8 δ", "spin": 0, "S²": 0.0, "highest_filled_level_eV": -8.4, "dipole_D": -0.06, "starts_tried": 5}, {"distance_Å": 0.15, "screening": 0.355, "electrons": "22 σ, 24 π, 8 δ", "spin": 0, "S²": 0.0, "highest_filled_level_eV": -8.39, "dipole_D": -0.06, "starts_tried": 5}, {"distance_Å": 0.2, "screening": 0.283, "electrons": "22 σ, 24 π, 8 δ", "spin": 0, "S²": 0.0, "highest_filled_level_eV": -8.33, "dipole_D": -0.05, "starts_tried": 5}, {"distance_Å": 0.25, "screening": 0.229, "electrons": "22 σ, 24 π, 8 δ", "spin": 0, "S²": 0.0, "highest_filled_level_eV": -8.22, "dipole_D": -0.06, "starts_tried": 5}, {"distance_Å": 0.3, "screening": 0.185, "electrons": "22 σ, 24 π, 8 δ", "spin": 0, "S²": 0.0, "highest_filled_level_eV": -8.15, "dipole_D": -0.07, "starts_tried": 5}, {"distance_Å": 0.35, "screening": 0.149, "electrons": "22 σ, 24 π, 8 δ", "spin": 0, "S²": 0.0, "highest_filled_level_eV": -8.14, "dipole_D": -0.09, "starts_tried": 5}, {"distance_Å": 0.4, "screening": 0.121, "electrons": "22 σ, 24 π, 8 δ", "spin": 0, "S²": 0.0, "highest_filled_level_eV": -8.14, "dipole_D": -0.14, "starts_tried": 5}, {"distance_Å": 0.45, "screening": 0.0998, "electrons": "22 σ, 24 π, 8 δ", "spin": 0, "S²": 0.0, "highest_filled_level_eV": -8.13, "dipole_D": -0.22, "starts_tried": 5}, {"distance_Å": 0.5, "screening": 0.0832, "electrons": "22 σ, 24 π, 8 δ", "spin": 0, "S²": 0.0, "highest_filled_level_eV": -8.08, "dipole_D": -0.33, "starts_tried": 5}, {"distance_Å": 0.6, "screening": 0.0591, "electrons": "22 σ, 24 π, 8 δ", "spin": 0, "S²": 0.0, "highest_filled_level_eV": -7.91, "dipole_D": -0.57, "starts_tried": 5}, {"distance_Å": 0.7, "screening": 0.0418, "electrons": "22 σ, 24 π, 8 δ", "spin": 0, "S²": 0.0, "highest_filled_level_eV": -7.7, "dipole_D": -0.72, "starts_tried": 5}, {"distance_Å": 0.8, "screening": 0.0284, "electrons": "22 σ, 24 π, 8 δ", "spin": 0, "S²": 0.0, "highest_filled_level_eV": -7.53, "dipole_D": -0.75, "starts_tried": 5}, {"distance_Å": 0.9, "screening": 0.018, "electrons": "22 σ, 24 π, 8 δ", "spin": 0, "S²": 0.0, "highest_filled_level_eV": -7.41, "dipole_D": -0.71, "starts_tried": 5}, {"distance_Å": 1.0, "screening": 0.0101, "electrons": "22 σ, 24 π, 8 δ", "spin": 0, "S²": 0.0, "highest_filled_level_eV": -7.33, "dipole_D": -0.65, "starts_tried": 5}, {"distance_Å": 1.1, "screening": 0.00421, "electrons": "22 σ, 24 π, 8 δ", "spin": 0, "S²": 0.0, "highest_filled_level_eV": -7.27, "dipole_D": -0.59, "starts_tried": 5}, {"distance_Å": 1.2, "screening": -6.28e-05, "electrons": "22 σ, 24 π, 8 δ", "spin": 0, "S²": 0.0, "highest_filled_level_eV": -7.22, "dipole_D": -0.54, "starts_tried": 5}, {"distance_Å": 1.3, "screening": -0.00308, "electrons": "22 σ, 24 π, 8 δ", "spin": 0, "S²": 0.0, "highest_filled_level_eV": -7.18, "dipole_D": -0.5, "starts_tried": 5}]}, "convergence_with_the_basis": [{"distance_Å": 0.1, "r²SCAN_eV": {"double_zeta": 3569.0, "triple_zeta": 3567.5, "quadruple_zeta": 3567.3}, "triple_over_quadruple_in_%": 0.0}, {"distance_Å": 0.35, "r²SCAN_eV": {"double_zeta": 325.7, "triple_zeta": 325.2, "quadruple_zeta": 325.0}, "triple_over_quadruple_in_%": 0.1}, {"distance_Å": 0.8, "r²SCAN_eV": {"double_zeta": 27.26, "triple_zeta": 27.08, "quadruple_zeta": 27.03}, "triple_over_quadruple_in_%": 0.2}, {"distance_Å": 1.1, "r²SCAN_eV": {"double_zeta": 3.036, "triple_zeta": 2.923, "quadruple_zeta": 2.915}, "triple_over_quadruple_in_%": 0.3}], "against_VASP": {"about": "How close VASP's PAW files can come. These are other runs than those above: r²SCAN without spin and with Fermi smearing of 0.3 eV, for the pair and its atoms, so that both codes treat spin and occupations alike. The values are free energies. VASP had its PBE-made files, a cubic box of 11 Å and the stated cutoff. Its error is against PySCF with all electrons, and includes those of its frozen cores, its overlapping spheres, its cutoff and its box, and that of PySCF's basis. The box's reached 3.5% in tests with Cs, at 3 eV. VASP's error is given as a percentage only where the all-electron repulsion is over 3 eV. A null is a run that didn't converge or finish, as VASP's may not where its spheres overlap far.", "values": [{"distance_Å": 0.4, "all_electrons_eV": 230.8, "VASP_eV": {"H and I at 400 eV": 133.1, "H_h_GW and I_sv_GW at 900 eV": 278.5}, "error_in_%": {"H and I at 400 eV": -42.3, "H_h_GW and I_sv_GW at 900 eV": 20.6}}, {"distance_Å": 0.45, "all_electrons_eV": 168.8, "VASP_eV": {"H and I at 400 eV": 106.7, "H_h_GW and I_sv_GW at 900 eV": 205.4}, "error_in_%": {"H and I at 400 eV": -36.8, "H_h_GW and I_sv_GW at 900 eV": 21.7}}, {"distance_Å": 0.5, "all_electrons_eV": 126.5, "VASP_eV": {"H and I at 400 eV": 85.97, "H_h_GW and I_sv_GW at 900 eV": 152.4}, "error_in_%": {"H and I at 400 eV": -32.1, "H_h_GW and I_sv_GW at 900 eV": 20.5}}, {"distance_Å": 0.6, "all_electrons_eV": 74.68, "VASP_eV": {"H and I at 400 eV": 55.79, "H_h_GW and I_sv_GW at 900 eV": 85.34}, "error_in_%": {"H and I at 400 eV": -25.3, "H_h_GW and I_sv_GW at 900 eV": 14.3}}, {"distance_Å": 0.7, "all_electrons_eV": 45.04, "VASP_eV": {"H and I at 400 eV": 35.65, "H_h_GW and I_sv_GW at 900 eV": 48.57}, "error_in_%": {"H and I at 400 eV": -20.8, "H_h_GW and I_sv_GW at 900 eV": 7.8}}, {"distance_Å": 0.8, "all_electrons_eV": 26.59, "VASP_eV": {"H and I at 400 eV": 21.99, "H_h_GW and I_sv_GW at 900 eV": 27.54}, "error_in_%": {"H and I at 400 eV": -17.3, "H_h_GW and I_sv_GW at 900 eV": 3.6}}, {"distance_Å": 0.9, "all_electrons_eV": 14.77, "VASP_eV": {"H and I at 400 eV": 12.69, "H_h_GW and I_sv_GW at 900 eV": 14.96}, "error_in_%": {"H and I at 400 eV": -14.1, "H_h_GW and I_sv_GW at 900 eV": 1.3}}, {"distance_Å": 1.0, "all_electrons_eV": 7.209, "VASP_eV": {"H and I at 400 eV": 6.39, "H_h_GW and I_sv_GW at 900 eV": 7.231}, "error_in_%": {"H and I at 400 eV": -11.4, "H_h_GW and I_sv_GW at 900 eV": 0.3}}, {"distance_Å": 1.1, "all_electrons_eV": 2.425, "VASP_eV": {"H and I at 400 eV": 2.17, "H_h_GW and I_sv_GW at 900 eV": 2.432}}, {"distance_Å": 1.2, "all_electrons_eV": -0.537, "VASP_eV": {"H and I at 400 eV": -0.585, "H_h_GW and I_sv_GW at 900 eV": -0.532}}, {"distance_Å": 1.3, "all_electrons_eV": -2.307, "VASP_eV": {"H and I at 400 eV": -2.302, "H_h_GW and I_sv_GW at 900 eV": -2.302}}, {"distance_Å": 1.4, "all_electrons_eV": -3.295, "VASP_eV": {"H and I at 400 eV": -3.29, "H_h_GW and I_sv_GW at 900 eV": -3.291}}, {"distance_Å": 1.5, "all_electrons_eV": -3.773, "VASP_eV": {"H and I at 400 eV": -3.775, "H_h_GW and I_sv_GW at 900 eV": -3.769}}]}, "run_times": ["a free atom's levels in PySCF, in r²SCAN and then Hartree–Fock, to choose its frozen core, 2 runs (1 atoms): 2 to 10 s each on 16 vCPUs (AMD EPYC).", "all-electron runs of a free atom in PySCF: a search of its configurations in r²SCAN, and then LDA, PBE0, ωB97M-V, Hartree–Fock, MP2 and CCSD(T), 2 runs (1 atoms): 9 to 36 s each on 16 vCPUs (AMD EPYC, Intel Xeon).", "all-electron runs of the pair at each distance in PySCF: a search of its configurations in r²SCAN, and then LDA, PBE0, ωB97M-V, Hartree–Fock, MP2 and CCSD(T) (2 atoms): 389 s on 32 vCPUs (AMD EPYC).", "a search of the pair's configurations, in all-electron Hartree–Fock in PySCF (2 atoms): 60 s on 16 vCPUs (Intel Xeon).", "all-electron r²SCAN single points without spin in PySCF, of the pair and its atoms (2 atoms): 36 s on 16 vCPUs (AMD EPYC)."]}